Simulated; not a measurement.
{"series": "A radical breaks one of a surface atom's bonds (the etchant: H; the surface: Si(100)-(2×1), with one H on each dimer atom; the site: 1; the atom's end groups: H; the atom's bonds to the solid: 3; the atom that the radical attacks: the reacting one; the kind of bond: one to the solid)", "what_changes": "the bond", "about": "These values are gathered from the members' own records, and the series may have further members that aren't given here. A pair of members is compared in the methods that have both. The methods disagree on it if two put it in opposite orders, each by more than any stated margin, and it's otherwise too close to tell if one is within that margin. Signs are counted likewise. A percentage is null where the mean size is within the margin. Agreement between methods doesn't show that they're right.", "quantities": [{"quantity": "the largest rise on the whole way from the reactants to the products, any desorption included, in eV", "methods_and_checks": ["Plane-wave PAW DFT on slabs in the DFT code, with no zero-point terms. A learned potential proposed the structures, r²SCAN+rVV10 converged them, and any other method is a single point on those. For five abstractions of H from silanes and germane by H or Br atoms in the gas, whose measured activation energies are 0.03 to 0.22 eV, r²SCAN+rVV10 and HSE06-D3(BJ) gave no barrier, and CCSD(T) on r²SCAN+rVV10's paths was 67% too low, so all missed our mark. The highest step of one atom's removal didn't predict the measured activation energies of eight whole etches of Si and SiO₂, and missed our mark. Three of those, all by halogens or their atoms, had a stage for which no path to a stable product was found, and the other five were off by 0.8 eV on average (about 80%). RPBE has no dispersion term, so can put a state that dispersion binds, as it does a large adsorbed molecule, far too high. The methods' agreement is therefore also counted without it. A value “on a cluster” is a hybrid's on the slab, corrected to the named method on a cluster that is cut from it, and so isn't independent of that hybrid's."], "members": [{"member": "to *Si (a back bond)", "note": "No saddle was found. Its own record lists a doubt. A search for the etchant's first reaction there has a record of its own. Its path was found by leading the etchant in along one line, and a free one may react elsewhere first.", "r²SCAN+rVV10": 0.0}, {"member": "to *SiH (a dimer bond)", "note": "No saddle was found. Its own record lists a doubt. Its path was found by leading the etchant in along one line, and a free one may react elsewhere first.", "r²SCAN+rVV10": 0.0}]}, {"quantity": "the reaction energy, in eV", "methods_and_checks": ["Plane-wave PAW DFT on slabs in the DFT code, with no zero-point terms. A learned potential proposed the structures, r²SCAN+rVV10 converged them, and any other method is a single point on those. For five abstractions of H from silanes and germane by H or Br atoms in the gas, whose measured activation energies are 0.03 to 0.22 eV, r²SCAN+rVV10 and HSE06-D3(BJ) gave no barrier, and CCSD(T) on r²SCAN+rVV10's paths was 67% too low, so all missed our mark. The highest step of one atom's removal didn't predict the measured activation energies of eight whole etches of Si and SiO₂, and missed our mark. Three of those, all by halogens or their atoms, had a stage for which no path to a stable product was found, and the other five were off by 0.8 eV on average (about 80%). RPBE has no dispersion term, so can put a state that dispersion binds, as it does a large adsorbed molecule, far too high. The methods' agreement is therefore also counted without it. A value “on a cluster” is a hybrid's on the slab, corrected to the named method on a cluster that is cut from it, and so isn't independent of that hybrid's."], "members": [{"member": "to *Si (a back bond)", "note": "Its own record lists a doubt. A search for the etchant's first reaction there has a record of its own.", "r²SCAN+rVV10": -0.99, "CCSD(T) on a cluster": -0.91, "HSE06-D3(BJ)": -0.92, "rev-vdW-DF2": -1.07, "RPBE": -0.85, "ωB97M-V on a cluster": -0.96}, {"member": "to *SiH (a dimer bond)", "note": "Its own record lists a doubt.", "r²SCAN+rVV10": -1.31, "CCSD(T) on a cluster": -1.24, "HSE06-D3(BJ)": -1.24, "rev-vdW-DF2": -1.36, "RPBE": -1.08, "ωB97M-V": -1.25}], "agreement": {"margin": 0.03, "all methods but CCSD(T) on a cluster and RPBE and ωB97M-V on a cluster": {"on_each_member's_sign": {"agree": 2, "disagree": 0}, "on_each_pair's_order": {"agree": 1, "disagree": 0}}, "all methods": {"on_each_member's_sign": {"agree": 2, "disagree": 0}, "on_each_pair's_order": {"agree": 1, "disagree": 0}}, "HSE06-D3(BJ) against r²SCAN+rVV10": {"on_each_member's_sign": {"agree": 2, "disagree": 0}, "on_each_pair's_order": {"agree": 1, "disagree": 0}, "mean_difference": 0.07, "mean_absolute_difference_as_percent_of_the_mean_size": 6.1, "mean_absolute_difference_in_changes_between_members_as_percent_of_their_mean_size": 0.0}, "rev-vdW-DF2 against r²SCAN+rVV10": {"on_each_member's_sign": {"agree": 2, "disagree": 0}, "on_each_pair's_order": {"agree": 1, "disagree": 0}, "mean_difference": -0.065, "mean_absolute_difference_as_percent_of_the_mean_size": 5.7, "mean_absolute_difference_in_changes_between_members_as_percent_of_their_mean_size": 9.4}, "CCSD(T) on a cluster against r²SCAN+rVV10": {"on_each_member's_sign": {"agree": 2, "disagree": 0}, "on_each_pair's_order": {"agree": 1, "disagree": 0}, "mean_difference": 0.075, "mean_absolute_difference_as_percent_of_the_mean_size": 6.5, "mean_absolute_difference_in_changes_between_members_as_percent_of_their_mean_size": 3.1}, "RPBE against r²SCAN+rVV10": {"on_each_member's_sign": {"agree": 2, "disagree": 0}, "on_each_pair's_order": {"agree": 1, "disagree": 0}, "mean_difference": 0.185, "mean_absolute_difference_as_percent_of_the_mean_size": 16.1, "mean_absolute_difference_in_changes_between_members_as_percent_of_their_mean_size": 28.1}}}]}